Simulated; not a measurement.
{"formula": "FeSn2", "space_group": "I4/mcm", "property": "phonon spectrum", "method": {"name": "harmonic phonons by finite displacements in r²SCAN", "program": "The DFT code for the forces and phonopy 4.13 for the dynamical matrices, with our own scripts for the force constants, their interpolation and the sums", "known_error": "In our tests on crystals that r²SCAN makes magnetic metals, the highest optical frequency at Γ, without any longitudinal shift, was typically 4% from the measured one and at worst 19% (12 crystals), but it gave a stable ferromagnet (hcp Co) a large imaginary mode in two programs. Those tests had phonopy's usual interpolation, and not this one, which hasn't been tested against measurement. It's least sure for the softest sound waves, which it can make too stiff or too soft, and so for the displacements, above all in layers, chains or molecules."}, "notes": ["The force constants are from frozen waves at 4 distinct wavevectors, on a superlattice that is at least 10 Å across.", "The electrons are smeared by 0.15 eV, which weakens any anomaly that comes from the Fermi surface.", "The sums over the modes are given whether or not the crystal survives to each temperature, and leave out anharmonicity, thermal expansion, the electrons' part and the spins' part.", "The k-points can move a metal's low modes far: in our tests a denser mesh raised one by half in one metal, and made a large imaginary one real in another.", "An instability that the Fermi surface causes between the calculated wavevectors could be missed, as could a weak one to a uniform strain.", "The Debye temperature is that of a Debye spectrum with the same mean frequency, and can lie far from the usual one, which rests on the sound waves.", "Wavevectors q are in the reciprocal axes of the conventional cell.", "The values leave out spin–orbit coupling.", "The remaining notes are on the crystal's structure and ground state.", "r²SCAN puts the magnetic metals Cr, Fe and Co too low in energy beside many of their compounds, so one that has been made can seem unstable, most of all where that element is among its competing phases. r²SCAN puts grey tin, the reference for Sn, about 0.1 eV per atom too far below white tin, the metal (against the real difference in Mehl et al., arXiv:2010.07168). So a metal's formation energy can be about 0.1 eV too high for each Sn atom, as our fit to measured intermetallics also finds, with a wide scatter. That changes its energy above the hull only where elemental Sn is a competing phase.", "r²SCAN can give a metal moments that are too large, or that the real one lacks, and can choose the wrong order."], "structure": {"cell": {"a": 6.589, "c": 5.311}, "sites": [["Fe", "4a", 0, 0, 0.25], ["Sn", "8h", 0.1611, 0.6611, 0]], "relaxed_in": "r²SCAN", "starting_structure": "a measured one from the Crystallography Open Database"}, "values": {"has_imaginary_modes": false, "highest_frequency_cm-1": 204, "optical_frequencies_at_gamma_cm-1": [103, 103, 106, 119, 120, 131, 135, 135, 148, 153, 188, 188, 191, 198, 198], "frequencies_at_zone_boundary_cm-1": {"q = (1/2, 0, 1/2)": [70, 70, 92, 92, 97, 97, 111, 111, 125, 125, 151, 151, 179, 179, 187, 187, 196, 196], "q = (1/2, 1/2, 0)": [72, 73, 75, 93, 94, 115, 122, 129, 130, 133, 137, 140, 140, 182, 190, 193, 193, 204], "q = (0, 0, 1)": [76, 76, 86, 86, 102, 110, 113, 114, 114, 123, 139, 141, 157, 173, 173, 181, 181, 192]}, "dispersion_cm-1": {"(ζ, 0, 0)": {"ζ = 0": [0, 0, 0, 103, 103, 106, 119, 120, 131, 135, 135, 148, 153, 188, 188, 191, 198, 198], "ζ = 1/4*": [32, 37, 56, 100, 100, 102, 118, 119, 131, 134, 138, 149, 150, 187, 189, 192, 195, 197], "ζ = 1/2*": [56, 66, 89, 91, 99, 106, 115, 116, 127, 130, 138, 141, 153, 186, 188, 190, 191, 193], "ζ = 3/4*": [70, 79, 84, 89, 97, 110, 113, 119, 125, 125, 133, 140, 153, 179, 180, 183, 186, 192], "ζ = 1": [76, 76, 86, 86, 102, 110, 113, 114, 114, 123, 139, 141, 157, 173, 173, 181, 181, 192]}, "(ζ, ζ, 0)": {"ζ = 0": [0, 0, 0, 103, 103, 106, 119, 120, 131, 135, 135, 148, 153, 188, 188, 191, 198, 198], "ζ = 1/8*": [23, 27, 40, 101, 102, 103, 119, 120, 131, 135, 136, 149, 151, 188, 188, 192, 195, 199], "ζ = 1/4*": [44, 49, 76, 95, 99, 99, 117, 121, 131, 136, 138, 146, 150, 189, 190, 190, 192, 201], "ζ = 3/8*": [60, 66, 85, 94, 95, 110, 116, 122, 130, 137, 139, 141, 145, 184, 190, 192, 193, 203], "ζ = 1/2": [72, 73, 75, 93, 94, 115, 122, 129, 130, 133, 137, 140, 140, 182, 190, 193, 193, 204]}, "(0, 0, ζ)": {"ζ = 0": [0, 0, 0, 103, 103, 106, 119, 120, 131, 135, 135, 148, 153, 188, 188, 191, 198, 198], "ζ = 1/4*": [39, 39, 67, 94, 97, 97, 117, 120, 131, 131, 142, 153, 161, 185, 185, 194, 196, 196], "ζ = 1/2*": [62, 62, 88, 90, 90, 110, 112, 121, 121, 122, 131, 168, 180, 180, 183, 186, 192, 192], "ζ = 3/4*": [69, 69, 92, 92, 106, 107, 113, 113, 116, 122, 134, 156, 165, 175, 175, 186, 186, 193], "ζ = 1": [76, 76, 86, 86, 102, 110, 113, 114, 114, 123, 139, 141, 157, 173, 173, 181, 181, 192]}}, "density_of_states": {"bin_width_cm-1": 20, "percent_of_modes": [0, 0, 2, 9, 16, 17, 14, 10, 4, 26, 0]}, "mean_frequency_cm-1": 133, "mean_frequency_by_element_cm-1": {"Fe": 173, "Sn": 113}, "debye_temperature_of_the_mean_frequency_K": 255, "widest_gap_cm-1": 0, "zero_point_energy_meV_per_atom": 24.7, "vibrational_free_energy_meV_per_atom": {"50 K": 24, "100 K": 19, "200 K": -3, "298 K": -37, "600 K": -186, "1000 K": -443}, "vibrational_entropy_J_per_K_mol_atoms": {"50 K": 4.2, "100 K": 14.0, "200 K": 28.6, "298 K": 38.0, "600 K": 55.1, "1000 K": 67.8}, "isochoric_heat_capacity_J_per_K_mol_atoms": {"50 K": 9.3, "100 K": 18.4, "200 K": 23.0, "298 K": 24.0, "600 K": 24.7, "1000 K": 24.9}, "isochoric_specific_heat_at_298_K_J_per_g_K": 0.246, "mean_on_site_force_constant_N_per_m": {"Fe": 102, "Sn": 97}, "rms_displacement_along_one_axis_at_298_K_Å": {"Fe": 0.077, "Sn": 0.082}, "rms_displacement_along_one_axis_at_0_K_Å": {"Fe": 0.043, "Sn": 0.037}, "rms_displacement_by_axis_at_298_K_Å": {"Fe": {"c": 0.08, "perpendicular to c": 0.076}, "Sn": {"c": 0.086, "perpendicular to c": 0.08}}}, "ground_state": {"method": "r²SCAN", "program": "dft", "energy_above_hull_meV_per_atom": 124, "magnetic_order": "antiferromagnetic"}, "notes_on_the_results": {"notes": ["For the interpolation, each force constant is shared among its pair's periodic images, with weights that fall as the seventh power of their distance, and the shares are then adjusted to meet Born and Huang's conditions of rotational invariance and zero stress. That leaves the modes at the superlattice's own wavevectors as they were calculated.", "The zone's boundary is listed only where a wave doubles the cell. The softest mode there has 99% of its kinetic energy on Sn. Sn moves furthest.", "The spectrum has no gap wider than 6 cm⁻¹.", "The forces are those of its calculated antiferromagnetic order at 0 K.", "The dispersion's lines are in the reciprocal axes of the conventional cell, and run from Γ up to the wave that doubles the primitive cell. A point with * is interpolated, which is least sure for the lowest branches, and can make a real mode imaginary, or an imaginary one real."]}, "run_times": {"this_property": ["r²SCAN single point, 15 runs (spin-polarised): from 29 s (12 atoms, 384 k-points) to 6.9 min (24 atoms, 192 k-points) on 16 vCPUs (AMD EPYC), summing to 49 min.", "phonopy, phonon spectrum and thermal properties from given force constants (6 atoms): 1 s on 4 vCPUs (AMD EPYC).", "phonopy, phonon spectrum and thermal properties from given force constants (6 atoms): 2 s on 1 vCPU (Intel Xeon).", "phonopy, phonon density of states from given force constants (6 atoms): 1 s on 1 vCPU (Intel Xeon).", "phonopy, phonon dispersion from given force constants (6 atoms): 1 s on 1 vCPU (Intel Xeon).", "Together these used 13 vCPU-hours."]}}